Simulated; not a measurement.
{"formula": "La2NiCuC", "space_group": "P4/mmm", "property": "Bader charges", "method": {"name": "r²SCAN, with Bader's analysis of the density", "program": "our DFT code", "known_error": "In our tests on over 100 crystals, our DFT code's and VASP's mean charges of an element differed by 0.01 e in the median, and by about 0.3 e at most, in perchlorates, where our DFT code's match a calculation with all the electrons."}, "notes": ["A Bader charge is not an oxidation state: in a salt it's usually smaller, and in an alloy it also counts how the atoms share the space.", "Our own script averages the atoms' charges, and gives any maximum of the density on a bond between two like atoms of a non-metal or metalloid to those atoms.", "Electrons between the atoms, as in an electride, count as an atom's unless the density has a maximum there."], "structure": {"cell": {"a": 5.33, "c": 3.617}, "sites": [["La", "2e", 0, 0.5, 0.5], ["Ni", "1a", 0, 0, 0], ["Cu", "1c", 0.5, 0.5, 0], ["C", "1b", 0, 0, 0.5]], "relaxed_in": "r²SCAN", "starting_structure": "a calculated one from the Alexandria database"}, "values": {"mean_charges_e": {"La": 1.41, "Ni": -0.26, "Cu": -1.11, "C": -1.45}, "mean_basin_volumes_Å3": {"La": 23.0, "Ni": 17.6, "Cu": 25.9, "C": 13.2}}, "ground_state": {"method": "r²SCAN", "program": "our DFT code", "energy_above_hull_meV_per_atom": 58, "magnetic_order": "none"}, "run_times": {"this_property": ["Our DFT code, r²SCAN single point with Bader charges (5 atoms, 882 k-points): 20 s on 4 vCPUs (AMD EPYC)."]}}